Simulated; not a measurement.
{"formula": "ScBe3As3", "space_group": "R-3", "property": "effective masses", "method": {"name": "r²SCAN without spin–orbit coupling or phonons, as the bare bands' conductivity masses, averaged over each edge's carriers at 300 K", "program": "The DFT code and BoltzTraP2 26.3.1"}, "notes": ["A carrier's mass is the harmonic mean over directions.", "The distance to the next band is the least at one k-point, among the states within 0.1 eV of the edge.", "Spin–orbit coupling splits a degenerate valence top, and can make the holes' density-of-states mass lighter.", "Coordinates of k are in the reciprocal axes of the conventional cell."], "caution": "Some of these results are doubtful; see the notes after them.", "values": {"electron_mass_mₑ": 0.53, "electron_masses_by_direction_mₑ": {"in the ab plane": 0.43, "along c": 0.96}, "electron_density_of_states_mass_mₑ": 1.9, "effective_density_of_conduction_states_at_300_K_per_cm3": 6.7e+19, "conduction_bottom_at": "zone-boundary point k = (0.5, 0, 0.5)", "distance_to_the_next_conduction_band_eV": 0.28, "hole_mass_mₑ": 0.23, "hole_masses_by_direction_mₑ": {"in the ab plane": 0.23, "along c": 0.24}, "hole_density_of_states_mass_mₑ": 0.48, "effective_density_of_valence_states_at_300_K_per_cm3": 8.4e+18, "valence_top_at": "Γ", "distance_to_the_next_valence_band_eV": 0.0}, "structure": {"cell": {"a": 6.52, "c": 18.899}, "sites": [["Sc", "6c", 0, 0, 0.1662], ["Be", "18f", -0.0005, 0.3295, 0.9571], ["As", "18f", 0.0016, 0.3319, 0.4133]], "relaxed_in": "r²SCAN", "starting_structure": "a calculated one from the Alexandria database"}, "ground_state": {"method": "r²SCAN", "program": "dft", "energy_above_hull_meV_per_atom": 0, "magnetic_order": "none"}, "notes_on_the_results": {"notes": ["Two bands meet at the valence top, to within 5 meV.", "The gap of these bands, 0.20 eV, is well under HSE06's with spin–orbit coupling, 0.38, so a light band's mass is probably too light.", "The remaining notes are on the crystal's structure and ground state.", "In r²SCAN, a gap as narrow as this crystal's is often half the real one, or less."], "on_the_method": {"known_error": "These bands' gap is far from HSE06's, which our tests don't cover, and a light band's mass can then be off by a factor of two or more."}}, "run_times": {"this_property": ["r²SCAN single point with band energies (14 atoms, 100 k-points, bands at 43 k-points): 20 s on 4 vCPUs (Intel Xeon).", "r²SCAN single point with band energies, 5 runs (14 atoms, 100 k-points): from 7 s to 18 s (both of those: bands at 320 k-points) on 16 vCPUs, summing to 57 s.", "BoltzTraP2, band interpolation and Boltzmann transport (14 atoms, 5 bands, 808 irreducible k-points): 30 s on 4 vCPUs (AMD EPYC).", "Together these used 19 vCPU-minutes."]}}